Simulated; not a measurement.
{"formula": "Cu3AsO4", "space_group": "P-43m", "property": "Seebeck coefficient against doping and temperature", "of": {"carriers": "holes"}, "method": {"name": "Boltzmann equation at a constant relaxation time, on r²SCAN's bands with spin–orbit coupling", "program": "The DFT code and BoltzTraP2 26.3.1", "known_error": "In our tests on six undoped semimetals at 300 K, it had the wrong sign in four, and missed the measured coefficients by 9 to 177 μV/K. In later tests with the DFT code on ScAs and WSi₂, whose bands overlap by over 1 eV, it had the right signs, and missed their small coefficients by up to 7 μV/K. Our only test on a doped crystal whose bands overlap by over 0.1 eV in r²SCAN was Cu₃SbSe₄, which is really a semiconductor, and there it missed measured coefficients by up to 340 μV/K."}, "notes": ["BoltzTraP2 interpolated the bands from 237 k-points that symmetry leaves distinct, and misses further points near the edges by about 1 meV.", "Each mass is that of one parabolic band with as many holes and the same conductivity or Seebeck coefficient. Those are of the holes alone, and count the undoped crystal's own among them.", "While one sign of carrier conducts, the coefficient depends on how the relaxation time changes with energy, and not on its length. The second set of values has scattering in proportion to the density of states, which in doped crystals missed measurements by more, nearly always falling short, and sometimes had the wrong sign. Among undoped semimetals it had the measured sign in CoSi, NbP, NbAs, TaAs and ScAs, but on r²SCAN's bands not in Fe₂VAl.", "Doping only moves the Fermi level in the static crystal's bands, which is crude at 10²¹ per cm³. Phonon drag and polarons are left out, and whether the crystal can be so doped or so heated isn't calculated.", "The remaining notes are on the crystal's structure and ground state.", "r²SCAN binds monovalent Cu in oxides too weakly against divalent Cu and the metal, by about 0.1 eV for each Cu atom in our test against measurement. So it makes Cu₂O unstable against CuO and Cu, though the real one is stable.", "r²SCAN puts Cu's and Ag's filled d levels too high, so such a compound's gap is typically 0.8 to 1.5 eV too narrow, and can close."], "caution": "Some of these results are doubtful; see the notes after them.", "structure": {"cell": {"a": 4.577}, "sites": [["Cu", "3c", 0, 0.5, 0.5], ["As", "1a", 0, 0, 0], ["O", "4e", 0.2167, 0.2167, 0.2167]], "relaxed_in": "r²SCAN", "starting_structure": "a calculated one from the Open Quantum Materials Database"}, "values": {"net_doping_per_cm3": [1e+18, 1e+19, 1e+20, 1e+21], "seebeck_coefficient_microvolt_per_K": {"300 K": [7, 7, 8, 13], "600 K": [-7, -7, -6, 1], "900 K": [-24, -24, -23, -16]}, "seebeck_coefficient_with_scattering_by_density_of_states_microvolt_per_K": {"300 K": [-145, -145, -146, -136], "600 K": [-113, -113, -117, -144], "900 K": [-91, -92, -94, -116]}, "conductivity_over_relaxation_time_1e18_per_ohm_m_s": {"300 K": [47, 47, 47, 49], "600 K": [51, 51, 51, 51], "900 K": [56, 56, 56, 54]}, "undoped_seebeck_coefficient_microvolt_per_K": {"300 K": 7, "600 K": -8, "900 K": -24}, "undoped_seebeck_coefficient_with_scattering_by_density_of_states_microvolt_per_K": {"300 K": -145, "600 K": -113, "900 K": -91}, "undoped_conductivity_over_relaxation_time_1e18_per_ohm_m_s": {"300 K": 47, "600 K": 51, "900 K": 56}, "undoped_carriers_of_each_sign_per_cm3": {"300 K": 1e+21, "600 K": 1.2e+21, "900 K": 1.3e+21}, "fermi_level_below_the_valence_band_top_eV": {"300 K": [0.04, 0.04, 0.04, 0.07], "600 K": [0.0, 0.0, 0.01, 0.04], "900 K": [-0.05, -0.04, -0.04, 0.0]}, "conductivity_mass_in_electron_masses": {"300 K": [3.6, 3.6, 3.6, 3.8], "600 K": [4.6, 4.6, 4.6, 4.8], "900 K": [5.9, 6.0, 6.0, 6.2]}, "seebeck_mass_in_electron_masses": {"300 K": [6.4, 6.4, 6.3, 6.2], "600 K": [5.5, 5.5, 5.5, 5.3], "900 K": [5.0, 5.0, 4.9, 4.8]}, "highest_power_factor_over_relaxation_time_1e10_W_per_m_K2_s": {"300 K": 0.9, "600 K": 0.011}, "doping_at_that_power_factor_per_cm3": {"300 K": 1e+21, "600 K": 1e+21}, "seebeck_coefficient_at_that_power_factor_microvolt_per_K": {"300 K": 13, "600 K": 1}, "overlap_of_these_bands_eV": 0.41}, "ground_state": {"method": "r²SCAN", "program": "dft", "energy_above_hull_meV_per_atom": 161, "magnetic_order": "none"}, "notes_on_the_results": {"notes": ["The undoped crystal's own electrons and holes change the coefficient by 10 μV/K or more up to 10²¹ per cm³ at 300 K, up to 10²¹ at 600 K and up to 10²¹ at 900 K, and the second set's often at heavier doping and lower temperature too. Those values, of which some even have their sign reversed, hang on the overlap, and on giving electrons and holes the same relaxation time. r²SCAN can close a real gap. HSE06 gives these bands a gap of 0.36 eV.", "The bands have an overlap of 0.41 eV, against an overlap of 0.46 eV without spin–orbit coupling. A narrow gap or an overlap can change much with the method, and these results with it.", "Within 0.3 eV of their top, the valence bands have maxima at M (3 valleys) and at R (one valley, with one spin, 0.29 eV lower). Valleys with a barrier of under 15 meV between them count as one. Where the coupling parts the spins, a valley that is named for a point may lie beside it.", "If the real crystal has a gap, even HSE06 may leave it too narrow or closed, since the structure was relaxed without one, which can move the bonds that set it.", "The undoped values hang on the overlap, and the coefficient above all on the assumption that electrons and holes have the same relaxation time. At 300 K the two sets disagree even in its sign, so the bands alone don't settle it.", "The highest power factor is sought among the dopings of 10¹⁷ to 10²¹ per cm³ that give the coefficient the carriers' own sign, and leave the Fermi level within 0.5 eV of the overlap. At 300 and 600 K it is still rising at one of those limits. At 900 K there is no such doping. At 300 and 600 K its coefficient is under 100 μV/K in size, so the carriers' own conduction of heat would leave a poor thermoelectric."]}, "run_times": {"this_property": ["r²SCAN+SOC single point with band energies, 3 runs (8 atoms, 9×9×9 k-mesh): from 14 s (bands at 28 k-points) to 21 s (bands at 96 k-points) on 16 vCPUs (AMD EPYC), summing to 51 s.", "BoltzTraP2, band interpolation and Boltzmann transport (8 atoms, 32 bands, 237 irreducible k-points): 12 s on 4 vCPUs (Intel Xeon).", "BoltzTraP2, band interpolation and search for valleys (8 atoms, 32 bands, 237 irreducible k-points): 3 s on 4 vCPUs (Intel Xeon).", "Together these used 15 vCPU-minutes."]}}